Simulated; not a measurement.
{"series": "Responses to fields and strains: Fluorite oxides with 2 Be on cation sites and 2 anion vacancies, in a cell of 32 formula units, stress-free", "what_changes": "the host", "about": "These values are gathered from the members' own records, and the series may have further members that aren't given here. A pair of members is compared in the methods that have both. The methods disagree on it if two put it in opposite orders, each by more than any stated margin, and it's otherwise too close to tell if one is within that margin. Signs are counted likewise. A percentage is null where the mean size is within the margin. Agreement between methods doesn't show that they're right.", "quantities": [{"quantity": "the polar phase's mean static permittivity", "methods_and_checks": ["DFT, for one domain at 0 K, from structures that the learned potential PET-MAD proposed. Each functional has its own relaxations. Against measurements, the static permittivity of stress-free cells in r²SCAN+rVV10 had errors of −31 to +145% (8 values) in HfO2 and its alloys and −11 to +27% (6 values) in ZrO2 and its alloys."], "members": [{"member": "Hf0.5Zr0.5O2", "r²SCAN+rVV10": 23.3, "r²SCAN": 23.9, "PBEsol": 24.5, "LDA": 23.4, "HSE06": 22.9}, {"member": "HfO2", "r²SCAN+rVV10": 21.0, "r²SCAN": 21.7, "PBEsol": 22.2, "LDA": 21.1, "HSE06": 21.1}, {"member": "ZrO2", "r²SCAN+rVV10": 23.2, "r²SCAN": 23.9, "PBEsol": 24.4, "LDA": 22.8, "HSE06": 22.9}], "agreement": {"margin": 0.2, "all methods": {"on_each_member's_sign": {"agree": 3, "disagree": 0}, "on_each_pair's_order": {"agree": 2, "disagree": 0, "too_close_to_tell": 1}}, "r²SCAN against r²SCAN+rVV10": {"on_each_member's_sign": {"agree": 3, "disagree": 0}, "on_each_pair's_order": {"agree": 2, "disagree": 0, "too_close_to_tell": 1}, "mean_difference": 0.667, "mean_absolute_difference_as_percent_of_the_mean_size": 3.0, "mean_absolute_difference_in_changes_between_members_as_percent_of_their_mean_size": 4.3}, "PBEsol against r²SCAN+rVV10": {"on_each_member's_sign": {"agree": 3, "disagree": 0}, "on_each_pair's_order": {"agree": 2, "disagree": 0, "too_close_to_tell": 1}, "mean_difference": 1.2, "mean_absolute_difference_as_percent_of_the_mean_size": 5.3, "mean_absolute_difference_in_changes_between_members_as_percent_of_their_mean_size": 0.0}, "LDA against r²SCAN+rVV10": {"on_each_member's_sign": {"agree": 3, "disagree": 0}, "on_each_pair's_order": {"agree": 2, "disagree": 0, "too_close_to_tell": 1}, "mean_difference": -0.0667, "mean_absolute_difference_as_percent_of_the_mean_size": 0.9, "mean_absolute_difference_in_changes_between_members_as_percent_of_their_mean_size": 21.7}, "HSE06 against r²SCAN+rVV10": {"on_each_member's_sign": {"agree": 3, "disagree": 0}, "on_each_pair's_order": {"agree": 2, "disagree": 0, "too_close_to_tell": 1}, "mean_difference": -0.2, "mean_absolute_difference_as_percent_of_the_mean_size": 1.2, "mean_absolute_difference_in_changes_between_members_as_percent_of_their_mean_size": 21.7}}}, {"quantity": "the polar phase's e33, in C/m²", "methods_and_checks": ["DFT, for one domain at 0 K, from structures that the learned potential PET-MAD proposed. Each functional has its own relaxations. Signs are for an axis along the polarisation, as counted from the fluorite structure. This quantity wasn't checked against measurements in HfO2 or ZrO2."], "members": [{"member": "Hf0.5Zr0.5O2", "r²SCAN": -0.58, "PBEsol": -0.58, "LDA": -0.58, "HSE06": -0.56}, {"member": "HfO2", "r²SCAN": -1.1, "PBEsol": -1.1, "LDA": -1.19, "HSE06": -1.11}, {"member": "ZrO2", "r²SCAN": -0.82, "PBEsol": -0.89, "LDA": -1.06, "HSE06": -0.78}]}, {"quantity": "the polar phase's d33 with its plane clamped, in pm/V", "methods_and_checks": ["DFT, for one domain at 0 K, from structures that the learned potential PET-MAD proposed. Each functional has its own relaxations. Signs are for an axis along the polarisation, as counted from the fluorite structure. This quantity wasn't checked against measurements in HfO2 or ZrO2."], "members": [{"member": "Hf0.5Zr0.5O2", "r²SCAN": -1.51, "PBEsol": -1.56, "LDA": -1.48, "HSE06": -1.45}, {"member": "HfO2", "r²SCAN": -2.83, "PBEsol": -2.96, "LDA": -3.05, "HSE06": -2.86}, {"member": "ZrO2", "r²SCAN": -2.36, "PBEsol": -2.67, "LDA": -3.04, "HSE06": -2.17}]}, {"quantity": "the tetragonal phase's mean static permittivity", "methods_and_checks": ["DFT, for one domain at 0 K, from structures that the learned potential PET-MAD proposed. Each functional has its own relaxations. Against measurements, the static permittivity of stress-free cells in r²SCAN+rVV10 had errors of −31 to +145% (8 values) in HfO2 and its alloys and −11 to +27% (6 values) in ZrO2 and its alloys."], "members": [{"member": "Hf0.5Zr0.5O2", "note": "In r²SCAN and HSE06 the tetragonal cell has distorted with the cell's own period, and only 40% of the Hf and Zr that could have eight bonds keep them. That can halve its permittivity. The other methods are in a less distorted form.", "r²SCAN+rVV10": 36.9, "r²SCAN": 24.9, "PBEsol": 39.3, "LDA": 36.0, "HSE06": 23.5}, {"member": "HfO2", "note": "In every method the tetragonal cell has distorted with the cell's own period, and only 44 to 53% of the Hf and Zr that could have eight bonds keep them. That can halve its permittivity.", "r²SCAN+rVV10": 31.1, "r²SCAN": 31.7, "PBEsol": 34.8, "LDA": 29.2, "HSE06": 31.0}, {"member": "ZrO2", "note": "In HSE06 the tetragonal cell has distorted with the cell's own period, and only 44% of the Hf and Zr that could have eight bonds keep them. That can halve its permittivity. The other methods are in a less distorted form.", "r²SCAN+rVV10": 37.5, "r²SCAN": 41.7, "PBEsol": 40.6, "LDA": 34.7, "HSE06": 29.8}], "agreement": {"margin": 0.3, "all methods": {"on_each_member's_sign": {"agree": 3, "disagree": 0}, "on_each_pair's_order": {"agree": 0, "disagree": 3}}, "r²SCAN against r²SCAN+rVV10": {"on_each_member's_sign": {"agree": 3, "disagree": 0}, "on_each_pair's_order": {"agree": 2, "disagree": 1}, "mean_difference": -2.4, "mean_absolute_difference_as_percent_of_the_mean_size": 15.9, "mean_absolute_difference_in_changes_between_members_as_percent_of_their_mean_size": 253.1}, "PBEsol against r²SCAN+rVV10": {"on_each_member's_sign": {"agree": 3, "disagree": 0}, "on_each_pair's_order": {"agree": 3, "disagree": 0}, "mean_difference": 3.07, "mean_absolute_difference_as_percent_of_the_mean_size": 8.7, "mean_absolute_difference_in_changes_between_members_as_percent_of_their_mean_size": 20.3}, "LDA against r²SCAN+rVV10": {"on_each_member's_sign": {"agree": 3, "disagree": 0}, "on_each_pair's_order": {"agree": 2, "disagree": 1}, "mean_difference": -1.87, "mean_absolute_difference_as_percent_of_the_mean_size": 5.3, "mean_absolute_difference_in_changes_between_members_as_percent_of_their_mean_size": 29.7}, "HSE06 against r²SCAN+rVV10": {"on_each_member's_sign": {"agree": 3, "disagree": 0}, "on_each_pair's_order": {"agree": 1, "disagree": 2}, "mean_difference": -7.07, "mean_absolute_difference_as_percent_of_the_mean_size": 20.1, "mean_absolute_difference_in_changes_between_members_as_percent_of_their_mean_size": 207.8}}}, {"quantity": "the monoclinic phase's mean static permittivity", "methods_and_checks": ["DFT, for one domain at 0 K, from structures that the learned potential PET-MAD proposed. Each functional has its own relaxations. Against measurements, the static permittivity of stress-free cells in r²SCAN+rVV10 had errors of −31 to +145% (8 values) in HfO2 and its alloys and −11 to +27% (6 values) in ZrO2 and its alloys."], "members": [{"member": "Hf0.5Zr0.5O2", "r²SCAN+rVV10": 17.0, "r²SCAN": 17.4, "PBEsol": 17.9, "LDA": 17.0, "HSE06": 16.8}, {"member": "HfO2", "r²SCAN+rVV10": 16.0, "r²SCAN": 16.3, "PBEsol": 16.9, "LDA": 16.1, "HSE06": 15.7}, {"member": "ZrO2", "r²SCAN+rVV10": 18.2, "r²SCAN": 18.6, "PBEsol": 19.1, "LDA": 17.9, "HSE06": 17.9}], "agreement": {"margin": 0.2, "all methods": {"on_each_member's_sign": {"agree": 3, "disagree": 0}, "on_each_pair's_order": {"agree": 3, "disagree": 0}}, "r²SCAN against r²SCAN+rVV10": {"on_each_member's_sign": {"agree": 3, "disagree": 0}, "on_each_pair's_order": {"agree": 3, "disagree": 0}, "mean_difference": 0.367, "mean_absolute_difference_as_percent_of_the_mean_size": 2.1, "mean_absolute_difference_in_changes_between_members_as_percent_of_their_mean_size": 4.5}, "PBEsol against r²SCAN+rVV10": {"on_each_member's_sign": {"agree": 3, "disagree": 0}, "on_each_pair's_order": {"agree": 3, "disagree": 0}, "mean_difference": 0.9, "mean_absolute_difference_as_percent_of_the_mean_size": 5.3, "mean_absolute_difference_in_changes_between_members_as_percent_of_their_mean_size": 0.0}, "LDA against r²SCAN+rVV10": {"on_each_member's_sign": {"agree": 3, "disagree": 0}, "on_each_pair's_order": {"agree": 3, "disagree": 0}, "mean_difference": -0.0667, "mean_absolute_difference_as_percent_of_the_mean_size": 0.8, "mean_absolute_difference_in_changes_between_members_as_percent_of_their_mean_size": 18.2}, "HSE06 against r²SCAN+rVV10": {"on_each_member's_sign": {"agree": 3, "disagree": 0}, "on_each_pair's_order": {"agree": 3, "disagree": 0}, "mean_difference": -0.267, "mean_absolute_difference_as_percent_of_the_mean_size": 1.6, "mean_absolute_difference_in_changes_between_members_as_percent_of_their_mean_size": 4.5}}}]}